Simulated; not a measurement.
{"formula": "CsYSiO4", "space_group": "P2_1/m", "property": "orbital make-up of the electronic states", "method": {"name": "r²SCAN, with Löwdin's projections of the states", "program": "our DFT code", "known_error": "In our tests on 61 crystals, our DFT code and VASP agreed within 0.05 eV on a centre and 1 point on a share nine times in ten, but another choice of orbitals often changes a share by 10 to 60% of itself, and typically moves a centre by 0.1 eV, or by 0.3 for an early metal's d and 0.7 for a metal's p."}, "notes": ["Our DFT code projects the states on free atoms' orbitals, made orthogonal by Löwdin's method, and our own script averages over energy, so counts and shares are approximate.", "A shell's centre is the mean energy of the middle 80% of its filled states, over all its element's atoms, and its marks are the means around their 10% and 90% points. Its count includes its share of the bonds, so a formally empty shell has one too.", "What a shell has below the lowest energy that is counted, as in the 2s bands of N, O and F, is left out, so its count can be short.", "Energies are from the valence-band top, and states are counted down to −12 eV, or −17 for Cs 5p. A shell may have gaps between its marks, so its centre is a mean and needn't be a level. Weight in a distant band can pull a mark far out, and the centre too.", "The shares of the highest filled and the lowest empty state are means over any states that are degenerate with them. Those within 0.3 eV can differ, since a flatter band nearby can outweigh that state.", "The empty d shell of Cs isn't projected on, so the other atoms' shares take in part of that weight.", "The d shell of Y is wide enough to take in part of the neighbours' states, so its weight in the filled states can be too high.", "These states are calculated without spin–orbit coupling, which would split Cs 5p.", "The remaining notes are on the crystal's structure and ground state.", "The gap in r²SCAN is typically 20 to 30% too narrow, by our tests."], "caution": "Some of these results are doubtful; see the notes after them.", "structure": {"cell": {"a": 5.566, "b": 5.696, "c": 8.023, "beta": 108.67}, "sites": [["Cs", "2e", 0.2002, 0.25, 0.4323], ["Y", "2e", 0.2809, 0.25, 0.961], ["Si", "2e", 0.736, 0.25, 0.8511], ["O", "2e", 0.9106, 0.25, 0.7239], ["O", "2e", 0.9347, 0.25, 0.0512], ["O", "4f", 0.4584, 0.5266, 0.1677]], "relaxed_in": "r²SCAN", "starting_structure": "a calculated one from the Alexandria database"}, "values": {"filled_shells": {"Cs 5p": {"electrons_per_atom": 5.9, "centre_eV": -6.49, "lower_mark_eV": -6.9, "upper_mark_eV": -5.4}, "Y 4d": {"electrons_per_atom": 1.1, "centre_eV": -2.44, "lower_mark_eV": -4.5, "upper_mark_eV": -0.8}, "Si 3p": {"electrons_per_atom": 0.9, "centre_eV": -3.44, "lower_mark_eV": -4.4, "upper_mark_eV": -2.4}, "O 2p": {"electrons_per_atom": 5.1, "centre_eV": -1.88, "lower_mark_eV": -4.2, "upper_mark_eV": -0.4}}, "shares_within_0.3_eV_of_the_valence_band_top_percent": {"O 2p": 97, "Y 4d": 1, "the rest": 2}, "shares_within_0.3_eV_of_the_conduction_band_bottom_percent": {"Y 4d": 10, "O 2p": 3, "Si 3p": 1, "the rest": 87}, "shares_of_the_highest_filled_state_percent": {"O 2p": 97, "Si 3p": 1, "Y 4d": 1, "the rest": 1}, "shares_of_the_lowest_empty_state_percent": {"Y 4d": 7, "O 2p": 1, "the rest": 92}}, "ground_state": {"method": "r²SCAN", "program": "our DFT code", "energy_above_hull_meV_per_atom": 27, "magnetic_order": "none"}, "notes_on_the_results": {"notes": ["The highest energy at which Cs 5p holds most of the states is −6.01 eV, and the next band begins 0.65 eV above that.", "The rest of the states lies in shells that aren't named, such as most elements' outer s, or in no orbital, as between the atoms. At the conduction-band bottom it is so large that the named shells are a poor description. Most metals' empty p shells aren't projected on, so their neighbours' counts and shares take in part of that weight."]}, "run_times": {"this_property": ["Our DFT code, r²SCAN single point with density of states (14 atoms, 100 k-points, 880-point k-mesh for the density of states): 27 s on 16 vCPUs (Intel Xeon)."]}}